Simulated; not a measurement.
{"step": "SiH3N(CH3)2* → N(CH3)2* + SiH3*", "covered_by": "Cl*, 10 in the cell, or 8.1 a nm²", "face": "tetragonal MoSi₂(112)", "about": "Part of a network of reactions for the thermal atomic layer deposition of MoSi2 on itself. The slab was cut from the crystal at rev-vdW-DF2's lattice (a = 3.215, c = 7.867 Å), and is 8.3 Å thick, with its lowest 57% of atoms held and Si outermost. In rev-vdW-DF2 it had the lowest surface energy of 19 endings of 9 low-index faces that aren't polar, each in its smallest cell, at chemical potentials midway between those of the film's equilibria with its two neighbouring solids. In rev-vdW-DF2's tests of this slab with Cl, CO and an adatom, a finer k-mesh than the energies' moved an energy of adsorption by up to 0.02 eV (1.8%), a wider cell (where the site was the same) by 0.03 eV (2.3%), and more held layers by 0.09 eV (7.4%), where the percentages are of those energies' mean size. Its outer atoms shift off their symmetric places, in patterns that lie within 0.02 eV a cell of one another. The film is taken to be this form of the crystal, though it may grow in another, or be amorphous.", "method": "Plane-wave PAW DFT in our DFT code. rev-vdW-DF2 made the structures and vibrations, from starts that learned potentials proposed, and r²SCAN+rVV10, optB88-vdW and RPBE are single points on those structures. optB88-vdW is close kin to rev-vdW-DF2, so their agreement shows little. RPBE has no dispersion, so it binds large fragments too weakly, to the slab and to each other. A star marks what is adsorbed. Energies are electronic, with no zero-point energy unless they say so. PET-MAD ran with D3 dispersion. The slab is Mo24Si60, with its lowest 48 atoms held, in a cell of 1.24 nm² by 25 Å, with a dipole correction. Its k-mesh is 2×2 shifted for structures and 3×3 for energies, which are extrapolated from a Gaussian smearing of 0.2 eV. Each energy had a search for lower electronic states. rev-vdW-DF2's also tested for a magnet, and the other methods have spin only where it found one. In a bond or a structure the slab's atoms are marked (s) and the layer's (l), and z is from the slab's highest atom under the layer alone. Atoms count as bonded within 1.22 times the sum of their covalent radii plus 0.1 Å, and hollows of different stacking aren't told apart. Wavenumbers are with the slab held still, so by the reduced mass the stretch of a bond to one of its atoms is too low, by up to about half where that atom is much the lighter. The layer is held still too, so the stretch of a heavy atom's bond to one of its light atoms can be several times too low. The layer's copies are spectators, and whatever the equation names is added to them. Every structure has that same count, which stay whole on the slab but are arranged anew, and its energy is taken against the layer alone, as its own search arranged it, which needn't be the lowest way. What is added can squeeze the spectators into the rest of a small cell, which can cost more than on a wide face at this coverage. Only a metal atom that is added, bare or in a complex, may bond to spectators, and not if one of its ligands is their like. Any other bond to one counts as another species, and so as another step. Whether such a layer would form, or last at a process's temperature, isn't tested here. Each reactant and product is at its lowest found, in a cell of its own with the whole layer. But SiH3N(CH3)2* was sought by landing the free molecule, so a lower form may lie behind a barrier. A path may pass through such a form, and the values still count from the given one.", "the_layer_alone_in_rev-vdW-DF2": {"copies_by_their_bonds": {"Cl to 1 Si": 7, "Cl to 1 Mo and 1 Si": 3}, "it_rebuilds_the_face": "It moves atoms of the slab by up to about 1.3 Å."}, "search": "The learned potential PET-MAD began 18 scans and 40 guesses with the bonds half made, tried tops in 112 further arrangements of the spectators, and refined the lowest. DFT tried 1 of its lowest paths, and a lower one may exist. Moves between sites, of the spectators too, are taken to be faster than the step.", "known_errors": ["Against 15 barriers of small molecules on Ru, Rh, Ir and NiAl, derived from measurements (three are those of functionals that match molecular beams, one of them RPBE), the mean absolute error was 0.41 eV (46% of the mean size) in rev-vdW-DF2, 0.50 (55%) in r²SCAN+rVV10, 0.35 (39%) in optB88-vdW and 0.16 (18%) in RPBE. On average rev-vdW-DF2 put the 7 from the gas 0.56 eV (77%) too low, the 5 splittings on the surface 0.29 eV (31%) too low and the 3 recombinations 0.28 eV (22%) too high. In rev-vdW-DF2, 29 differences between them of over 0.2 eV (0.87 on average) were 58% off, and 86% had the right sign. So rev-vdW-DF2 missed our pass mark (0.2 eV and 25%, with differences under 50% off and 85% right in sign). RPBE met it. Trends between faces are barely tested. No measured case had a halogen, a precursor or a large ligand, or was on Mo or a silicide.", "That check is of clean faces. Among spectators only two values were checked, water's binding among O on Ru and CO's barrier to burning among O on Rh (with 0.44 of a layer, against the measured 0.5), and the mean absolute error was 0.18 eV (20% of the mean size) in rev-vdW-DF2, 0.33 (37%) in r²SCAN+rVV10, 0.18 (21%) in optB88-vdW and 0.27 (30%) in RPBE. These are too few for a pass.", "A lower arrangement may exist. A fragment that is no step's reactant has seldom had such a start.", "Of 161 random states and tops on covered faces, a search twice as long from another seed found one lower by over 0.1 eV for 29 (18%), by 1.12 eV at most, and only a higher one for 25. It found one for 1 of the 2 that had none.", "In 14 random cases with no spin in the narrower cells, VASP's r²SCAN+rVV10 gave the saddles' heights over their two ends within 0.008 eV of this program's on average (1.0% of their mean size), and 0.04 eV at worst."], "outcome": "The top is a saddle that was converged on DFT's forces, with a negative curvature along its mode. DFT relaxations from its two sides gave the structures before and after it. Those could stop at 0.05 eV/Å, so either may be a shelf and no true minimum.", "top_above_the_reactants_eV": {"covered": {"rev-vdW-DF2": 3.14, "r²SCAN+rVV10": 3.45, "optB88-vdW": 3.38, "RPBE": 4.4, "range": "1.26 eV, 35% of their mean size (0.31 eV without RPBE)"}, "clean": {"rev-vdW-DF2": 0.44, "r²SCAN+rVV10": 0.5, "optB88-vdW": 0.47, "RPBE": 0.41}}, "top_above_the_free_molecule_eV": {"covered": {"rev-vdW-DF2": 2.63, "r²SCAN+rVV10": 2.92, "optB88-vdW": 2.72, "RPBE": 4.79, "range": "2.16 eV, 66% of their mean size (0.29 eV without RPBE)", "signs": "agree"}, "clean": {"rev-vdW-DF2": -0.84, "r²SCAN+rVV10": -0.88, "optB88-vdW": -0.83, "RPBE": 0.19}}, "rise_of_the_top_from_the_clean_face_eV": {"rev-vdW-DF2": 3.46, "r²SCAN+rVV10": 3.8, "optB88-vdW": 3.55, "RPBE": 4.6, "range": "1.14 eV, 30% of their mean size (0.34 eV without RPBE)", "signs": "agree"}, "rates": {"about": "By transition-state theory, at kT/h over the highest in free energy of the top and the two sides, with no tunnelling, diffusion or count of equivalent paths. Where two fragments meet, a constant is per site, and is to be multiplied by both coverages. The adsorbate's atoms vibrate harmonically on a rigid slab, with imaginary modes and those under 50 cm⁻¹ raised to that, which understates the entropy of what is loosely bound. They leave out the layer's own vibrations and the entropy of its arrangements. The products apart have no energy here, so no rise to them is counted.", "°C": [200, 300, 400], "forward": {"rev-vdW-DF2_zero_point_change_to_the_top_eV": 0.01, "rev-vdW-DF2_prefactor_over_the_top_at_300_°C_per_s": "3.7e+10", "log10_rate_constant_per_s": {"rev-vdW-DF2": [-22.9, -17.1, -13.0], "r²SCAN+rVV10": [-26.2, -19.8, -15.3], "optB88-vdW": [-25.5, -19.2, -14.8], "RPBE": [-36.3, -28.1, -22.4], "range": [13.4, 11.0, 9.4], "range_without_RPBE": [3.3, 2.7, 2.3]}}, "from_the_gas": {"about": "Of an ideal gas that is trapped at every collision, and then either leaves or takes this step, on 15 sites a nm². It assumes a free way to where the path begins, which may be a ready hole in the layer, so the real chance may be orders of magnitude lower.", "collisions_per_site_and_s_at_10_Pa": [9300.0, 8500.0, 7800.0], "log10_chance_per_collision_if_the_way_in_is_free": {"rev-vdW-DF2": [-35.0, -29.9, -26.3], "r²SCAN+rVV10": [-38.1, -32.5, -28.5], "optB88-vdW": [-36.0, -30.7, -27.0], "RPBE": [-58.0, -48.9, -42.5], "range": [23.0, 19.0, 16.2], "range_without_RPBE": [3.1, 2.6, 2.2]}}}, "in_rev-vdW-DF2": {"apart": {"SiH3N(CH3)2*": "it lies clear of the slab", "SiH3*": "Si to 1 Mo and 1 Si; H to 1 Si"}, "along_the_path": {"before": {"eV_against_the_top_on_the_structures_mesh": -1.72, "parting_N5–Si10_Å": 1.86, "bonded": "N to 1 Si"}, "top": {"eV_against_the_top_on_the_structures_mesh": 0.0, "parting_N5–Si10_Å": 2.36, "bonded": "N to 1 Si; Si to 3 Si"}, "after": {"eV_against_the_top_on_the_structures_mesh": -1.28, "parting_N5–Si10_Å": 4.64, "bonded": "N to 1 Si; Si to 1 Si"}}, "at_the_top": {"bonds_to_the_slab_Å": {"N5–Si(s)": [1.84], "Si10–Si(s)": [2.49, 2.88, 2.92]}, "own_bonds_Å": {"C1–N5": 1.48, "N5–C6": 1.48, "N5–Si10": 2.36, "Si10–H11": 1.49, "Si10–H12": 1.54, "Si10–H13": 1.5}, "bader_charge_e": -0.39, "bader_charges_e": {"C1": 0.28, "N5": -1.39, "C6": 0.31, "Si10": 2.13}, "work_function_eV": {"the_layer_alone": 5.7, "with_it": 5.08}, "wavenumbers_cm-1": "202i 122 147 154 200 216 221 249 279 294 340 478 502 583 715 740 860 881 1021 1059 1078 1106 1151 1209 1393 1414 1422 1435 1439 1453 1675 2105 2150 2923 2930 2990 3006 3054 3060", "to_the_nearest_spectators_Å": ["H9–Cl(l) 2.51", "H2–Cl(l) 2.60", "H9–Cl(l) 2.71"], "structure_Å": "C1 0.00 0.00 2.02; H2 0.21 0.95 1.51; H3 -0.30 0.22 3.05; H4 0.92 -0.60 2.04; N5 -1.09 -0.73 1.33; C6 -1.42 -1.97 2.06; H7 -0.57 -2.28 2.69; H8 -2.29 -1.80 2.71; H9 -1.65 -2.80 1.38; Si10 -2.74 0.95 1.21; H11 -2.53 1.34 2.63; H12 -1.67 1.11 0.12; H13 -3.74 -0.16 1.10; Si(s) -1.00 -0.57 -0.51; Si(s) -3.74 0.20 -1.44; Si(s) -3.85 2.36 -0.52; Cl(l) -3.85 -2.67 0.20; Cl(l) 2.28 2.51 1.39; Cl(l) -0.89 -5.23 0.47"}}, "notes": ["SiH3N(CH3)2* is bound differently on the clean face (N to 1 Si), so the two faces' values are of unlike states.", "In RPBE the reactant lies above the free molecule at this structure, so barriers and rates from that state mean little there."], "notes_on_the_results": {"doubts": ["SiH3N(CH3)2*, with the layer, moves an atom of the slab by about 1.35 Å, so it doesn't simply lie on the face as that was cut.", "SiH3*, with the layer, moves an atom of the slab by about 1.77 Å, so it doesn't simply lie on the face as that was cut.", "The top, with the layer, moves an atom of the slab by about 1.32 Å, so it doesn't simply lie on the face as that was cut."]}, "run_times": ["a search for a fragment's layers with the learned potential PET-MAD (102 atoms): 1,778 s on 16 vCPUs (AMD EPYC).", "anneals by molecular dynamics, and relaxations with a learned potential, and not DFT (94 atoms): 93 s on one shared H100.", "relaxations with a learned potential, and not DFT (94 atoms): 1 s on one shared H100.", "rev-vdW-DF2 relaxation of a slab in our DFT code, 5 runs (94 atoms): 45 to 98 s each on 16 vCPUs (AMD EPYC, Intel Xeon).", "rev-vdW-DF2 single point on a slab in our DFT code, with a search for lower electronic states, 3 runs (94 to 107 atoms): 82 to 361 s each on 16 vCPUs (AMD EPYC, Intel Xeon).", "a search for a fragment's poses with the learned potential PET-MAD (97 atoms): 1,043 s on 16 vCPUs (AMD EPYC).", "a search for a step's saddles with the learned potential PET-MAD, 2 runs (97 to 107 atoms): 2,340 to 3,311 s each on 16 vCPUs (AMD EPYC).", "a search for a fragment's poses among spectators with the learned potential PET-MAD (107 atoms): 1,151 s on 16 vCPUs (AMD EPYC).", "rev-vdW-DF2 search for a saddle and its ends in our DFT code, with the learned potential PET-MAD choosing the steps (107 atoms): 992 s on 16 vCPUs (Intel Xeon).", "r²SCAN+rVV10 single point on a slab in our DFT code, with a search for lower electronic states, 2 runs (94 to 107 atoms): 91 to 121 s each on 16 vCPUs (AMD EPYC).", "optB88-vdW single point on a slab in our DFT code, with a search for lower electronic states, 2 runs (94 to 107 atoms): 32 to 61 s each on 16 vCPUs (AMD EPYC, Intel Xeon).", "RPBE single point on a slab in our DFT code, with a search for lower electronic states, 2 runs (94 to 107 atoms): 29 to 36 s each on 16 vCPUs (AMD EPYC, Intel Xeon).", "rev-vdW-DF2 force constants of an adsorbate by finite differences in our DFT code, 3 runs (107 atoms): 338 to 565 s each on 16 vCPUs (AMD EPYC, Intel Xeon)."]}